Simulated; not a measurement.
{"formula": "BaSi7P10", "space_group": "P1", "property": "point defect", "of": {"defect": "O on P's site", "site": ["P", "1a", 0.5436, 0.1678, 0.9136]}, "method": {"name": "r²SCAN supercell at one k-point, searched from several starting structures in PBEsol, corrected for its size, and set against HSE06's band edges", "program": "VASP 6.6.1, with our DFT code for the band edges and the permittivity, and pydefect 0.10.1 for the correction", "known_error": "Twenty donors' levels were 0.15 eV from measured ones on average, but the seven deeper than 0.1 eV were 0.4 off and the worst 1.4; formation energies were 0.5 eV off for Schottky and Frenkel pairs, nearly all in halides, and a like calculation of neutral oxygen vacancies was 0.8 eV off."}, "notes": ["Only the nearest neighbours are listed, so longer bonds may be left out."], "structure": {"cell": {"a": 6.218, "b": 8.157, "c": 8.203, "alpha": 106.8, "beta": 98.75, "gamma": 105.32}, "sites": [["Ba", "1a", -0.002, 0.0011, 0.0004], ["Si", "1a", 0.0407, 0.825, 0.4482], ["Si", "1a", 0.2354, 0.586, 0.0878], ["Si", "1a", 0.4145, 0.2986, 0.7394], ["Si", "1a", 0.4861, 0.6427, 0.5236], ["Si", "1a", 0.5692, 0.0114, 0.3634], ["Si", "1a", 0.6651, 0.3833, 0.1722], ["Si", "1a", 0.9463, 0.4645, 0.6196], ["P", "1a", 0.1008, 0.3566, 0.8182], ["P", "1a", 0.2087, 0.7265, 0.6459], ["P", "1a", 0.2784, 0.092, 0.4575], ["P", "1a", 0.3527, 0.4327, 0.2535], ["P", "1a", 0.4493, 0.8453, 0.0837], ["P", "1a", 0.5436, 0.1678, 0.9136], ["P", "1a", 0.6659, 0.554, 0.7262], ["P", "1a", 0.7554, 0.9069, 0.5576], ["P", "1a", 0.8352, 0.255, 0.3486], ["P", "1a", 0.9178, 0.6393, 0.1659]], "relaxed_in": "r²SCAN", "starting_structure": "a calculated one from the Open Quantum Materials Database"}, "values": {"host_band_gap_eV": 1.38, "stable_charges": [1, 0], "transition_levels": [{"charges": "+1/0", "above_valence_band_eV": 1.35, "below_conduction_band_eV": 0.03, "kind": "shallow donor"}], "formation_energy_with_fermi_level_at_valence_band_top_eV": {"+1": -0.15, "0": 1.2, "-1": 3.33}, "formation_energy_with_fermi_level_in_mid_gap_eV": 0.54, "growth_for_these_energies": {"favours_the_defect": "most", "chemical_potentials_from_elements_at_0_K_eV": {"O": -4.53, "P": -0.39}, "in_equilibrium_with": ["elemental Si", "solid SiO₂ from the Materials Project", "solid BaSi₂P₂ (structure by analogy)"]}}, "ground_state": {"method": "r²SCAN", "program": "our DFT code", "energy_above_hull_meV_per_atom": 0, "magnetic_order": "none"}, "notes_on_the_results": {"notes": ["Charges from +1 to −1 were calculated, in a supercell of 54 atoms whose images lie 9.6 Å apart. There, at one mean-value k-point, away from Γ, VASP relaxed 13 defect structures with PBEsol, and then, with r²SCAN, the best at each charge that the defect held. A relaxation stops, often at its first step in the second functional, once it is predicted to gain under 4 meV more in the first or 8 meV in the second, and that gain is counted. One that runs out of steps may have up to 50 meV left. The size correction (after Kumagai and Oba) uses a static permittivity of 13.2 to 14.4 by axis. Of three sites it is on the one that is lowest at a charge of +1, by 1.18 and 1.46 eV in PBEsol. Its other charges were started only there, and on another site its levels may differ. Of the ten sites that P has, only three were calculated.", "Aligned by the mean electrostatic potential, HSE06's valence-band top lies 0.29 eV below r²SCAN's, and its conduction-band bottom 0.09 eV above r²SCAN's, whose gap is 1.00 eV with the supercell's settings. Unless it is said below, a deep level stays put while those edges move, so its depth changes by that edge's shift.", "The level (+1/0) is shallow: no deeper state of its electron was found by a search that began in PBEsol, and a hydrogen-like model with a calculated band mass of 0.38 free-electron masses binds it by roughly 0.027 eV. No negative state was found to be stable in the gap (though the crossing (+1/−1) lies only 0.36 eV inside the conduction band).", "At a charge of +1, it has 2 Si at 1.68 Å, where P had 2 Si at 2.19 Å, and lies 0.9 Å off the site.", "At a charge of −1 it or the atoms near it can rearrange, but the best such structure that was found misses being stable by 0.75 eV where it comes nearest: it has 1 Si at 1.59 Å, where P had 2 Si at 2.19 Å (of which 1 Si is now 2.96 Å away), and lies 1.0 Å off the site.", "O₂ is taken as no richer than at 1000 K and 1 bar, and all else is at 0 K. With the Fermi level less than 0.15 eV above the valence-band top its energy is below zero, so it would form until it had pushed the Fermi level back.", "The remaining notes are on the crystal's structure and ground state.", "At its size, the gap in r²SCAN is typically 20 to 40% too narrow, by our tests, and can be under half the real one."]}, "run_times": {"this_property": ["Our DFT code, r²SCAN single point (18 atoms, 36 k-points): 16 s on 4 vCPUs (AMD EPYC).", "Our DFT code, HSE06 single point with band energies (18 atoms, 45 k-points, bands at 5 k-points): 11 min on 32 vCPUs (AMD EPYC).", "Our DFT code, r²SCAN single point with band energies (18 atoms, 60 k-points, bands at 4 k-points): 9 s on 16 vCPUs (AMD EPYC).", "Our DFT code, r²SCAN DFPT Γ-point phonons, permittivity and Born charges with their ground state (18 atoms, 80 k-points, further k-points of its own for the field's response): 3.5 min on 16 vCPUs (AMD EPYC).", "pydefect, finite-size charge corrections, 12 runs: 2 to 3 s each on 4 vCPUs (AMD EPYC), summing to 31 s.", "Its runs, timed or not, include those on the perfect crystal, and any on an element, but not those behind its hull of competing phases."]}}